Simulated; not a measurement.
{"formula": "GaV2O5", "space_group": "C2/c", "property": "band gap", "method": {"name": "HSE06, without phonons or spin–orbit coupling", "program": "dft", "known_error": "In our tests on seven magnetic oxides of Ti or V, HSE06's gap was 0.9 to 2.2 eV wider than the measured one."}, "notes": ["HSE06 can hold up moments and open a false gap in a compound that is really a metal, as many with one d electron or a mixed valence are.", "Coordinates of k are in the reciprocal axes of the conventional cell.", "The remaining notes are on the crystal's structure and ground state.", "r²SCAN+U can choose the wrong magnetic order, or give one to a crystal that really has none."], "values": {"band_gap_eV": 1.99, "gap_type": "indirect", "valence_top_at": "zone-boundary point k = (0, 1, 0)", "conduction_bottom_at": "zone-boundary point k = (0.5, 0.5, 0)", "least_direct_gap_eV": 2.09, "least_direct_gap_at": "zone-boundary point k = (0.5, 0.5, 0)", "sizes_of_the_largest_moments_within_atomic_spheres_μB": {"V": 1.46}}, "structure": {"cell": {"a": 7.597, "b": 7.853, "c": 7.428, "beta": 121.1}, "sites": [["Ga", "4e", 0, 0.3705, 0.25], ["V", "4a", 0, 0, 0], ["V", "4c", 0.25, 0.25, 0], ["O", "4e", 0, 0.8911, 0.25], ["O", "8f", 0.0363, 0.2452, 0.0691], ["O", "8f", 0.2189, 0.488, 0.8883]], "relaxed_in": "r²SCAN+U (U = 1 eV on V)", "starting_structure": "a calculated one from the Alexandria database"}, "ground_state": {"method": "r²SCAN+U", "program": "dft", "energy_above_hull_meV_per_atom": 112, "band_gap_eV": 0.76, "magnetic_order": "antiferromagnetic"}, "notes_on_the_results": {"notes": ["The remaining notes are on the crystal's structure and ground state.", "Another structure of this formula, one from the Materials Project in space group P-1, lies 111 meV per atom below the crystal."]}, "run_times": {"this_property": ["HSE06 single point with band energies (16 atoms, 45 k-points, bands at 5 k-points, spin-polarised): 82 s on 16 vCPUs (AMD EPYC)."]}}